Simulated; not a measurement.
{"property": "formation energy and charge levels of a defect in a 2D semiconductor or insulator", "host": "monolayer MoS₂ (2H) under 2% biaxial compression", "formula": "MoS2", "defect": "P on a site of S", "symbol": "P_S", "series": ["Atoms on a site of S, in monolayer MoS₂ under 2% biaxial compression, with what is put in changing", "P_S in monolayer MoS₂, with the biaxial strain changing"], "method": "Plane-wave PAW DFT in our DFT code, on a free-standing monolayer that repeats only in its plane, with no symmetry and no vibrations. r²SCAN+rVV10 made 53 rough relaxations in a cell of 48 sites at one k-point, from different sites, remade bonds, random moves and net spins, and from the lowest neutral shapes among 120 relaxations in the learned potential PET-MAD and in another. r²SCAN+rVV10 relaxed the lowest few at each charge in the main cell of 108 sites at Γ, and HSE06, which has no dispersion here, relaxed the lowest few of those, and each charge's shape at the next. r²SCAN+rVV10 also tried HSE06's lowest. rev-vdW-DF2 relaxed only r²SCAN+rVV10's lowest, or failing that HSE06's. Each of these three functionals has its own lattice, which is strained and held. Forces were brought under 0.025 eV/Å. The charges from −2 to +2 were tried. The screened hybrid is a single point on HSE06's structure. It is r²SCAN with a share of exact exchange that follows the sheet's calculated screening, from 6% at short range to 100% at long range. Spin–orbit coupling is only in the values that name it, which are single points with any moment along the normal. Each listed charge's lowest state in the main cell was tested by our DFT code's search for lower electronic states. A charged cell is corrected to a lone defect by our own form of the dielectric-slab correction (after Komsa and others, Phys. Rev. X 4, 031044), with r²SCAN+rVV10's static polarisabilities and the far atoms' potentials.", "lab_check_and_known_error": "This kind missed its lab check for levels, sites and ionisation energies, and passed it for the type of doping. The levels were measured by tunnelling in Mo and W dichalcogenides on substrates, while these sheets are free, and are themselves uncertain by 0.1 to 0.35 eV. With spin–orbit shifts added, HSE06's one-electron levels missed 21 measured depths by 0.30 eV on average (14% of the gap, against a mark of 10%), mostly by being shallower, and ordered 87% of clearly different pairs rightly. Its charge transition levels missed 12 by 0.29 eV (15%), the screened hybrid's by 0.27 (14%), and both ordered only 55% rightly. HSE06 had the measured type of doping in 24 of 26 cases, and the site, shape or spin in 10 of 14, some of them measured on thicker crystals, and two hosts' ionisation energies missed by 3% on average. Before doubtful measurements were set aside those were 25 of 29, 10 of 15 and, for three hosts, 6%. No formation energy was checked against a measurement. In r²SCAN+rVV10, and mostly in Mo and W dichalcogenides, a cell about twice as large moved formation energies and levels by 0.02 eV on average (under 1% of the mean energy or gap), though a shallow carrier's can move by 0.2. In that functional VASP repeated 49 formation energies to 0.02 eV on average (0.7% of their mean size), and 99 levels to under 0.01 eV (0.3% of the gap). In 59 cases from across this kind, a search with three times the starts found an HSE06 state that was over 0.1 eV lower (4% of a typical gap) at 10 of 195 charges, by up to 0.85 eV, though at none in a Mo or W dichalcogenide.", "definitions": "A defect counts as named while its guests stay near their sites and no other atom leaves its own by most of a bond. Other defects of the same atoms, such as swaps, weren't searched in full. Charge transition levels are thermodynamic, between the lowest shapes and spins found at each charge, and include the weakly screened energy of charging a sheet in vacuum. Of the band gaps, only the screened hybrid's and G₀W₀'s have that energy too, so a level just beyond another method's edge (a negative depth) can be inside a free sheet's gap. The screened hybrid's depths can be a few tenths of an eV too large, as its gap is mostly wider than G₀W₀'s and lacks spin–orbit coupling. A substrate or a dielectric would narrow the gap, and make donors and acceptors shallower. A carrier spreads over the cell if its mean weight on the outer half of the atoms is over 60% of that on all. A charge that is only such a carrier isn't counted, and a method that doesn't hold a charge has no value for its levels. A defect that is positive at mid-gap acts as a donor, and one that is negative as an acceptor, while a neutral one may still be a deep trap. There two charges are given where a level lies within 0.1 eV, and a neutral defect's spread carrier counts as given up. The screening length is 2π times the in-plane polarisability. One-electron levels are Kohn–Sham eigenvalues above that method's valence band, aligned by the far atoms with no charge correction. They're among the ten bands on either side of the last filled one, less those that spread over the cell. Without spin or spin–orbit coupling each holds two electrons. HSE06's solid reservoirs have r²SCAN+rVV10's cells, which are scaled to its own minimum unless they hold layers, chains or molecules. In a limit that is rich in one of the host's elements, the monolayer sets the other's, and no further compound is considered. A method in which the monolayer is unstable against its elements has no such limits. Heights count from the bent sheet, and nearest atoms are in Å from the defect's middle, with z along the normal. Moments are Hirshfeld's. A small v is a vacancy.", "notes": ["P_S(+1) has another spin within 0.05 eV in HSE06, so its spin is undecided.", "At the charge +2, r²SCAN+rVV10 didn't hold a further hole at the defect.", "At the charge -2, r²SCAN+rVV10 didn't hold a further electron at the defect.", "In the screened hybrid the charge +1 is stable over less than 0.15 eV, which is within the method's error."], "host_values": {"lattice_constants_Å": {"HSE06": [3.087], "r²SCAN+rVV10": [3.109], "rev-vdW-DF2": [3.107]}, "bonds_in_HSE06_Å": {"Mo–S": [2.37]}, "band_gap_eV": {"HSE06": 2.5, "screened hybrid": 3.01, "r²SCAN+rVV10": 2.03, "rev-vdW-DF2": 1.81, "r²SCAN+rVV10 with spin–orbit coupling": 1.92}, "valence_band_from_the_vacuum_eV": {"HSE06": -6.28, "screened hybrid": -6.58, "r²SCAN+rVV10": -6.1, "rev-vdW-DF2": -6.07, "r²SCAN+rVV10 with spin–orbit coupling": -6.03}, "static_screening_length_in_r²SCAN+rVV10_Å": 41.1, "formation_energy_eV_per_formula_unit": {"HSE06": -2.88, "r²SCAN+rVV10": -2.73, "rev-vdW-DF2": -2.64}}, "formation_energy_when_neutral_eV": {"from black P and α-S": {"HSE06": 2.22, "r²SCAN+rVV10": 2.2, "rev-vdW-DF2": 2.05}, "on the two limits": "They are lower bounds, since a guest's own compounds with the host's elements may form first, which can raise them by several eV.", "Mo-rich, with P from black P": {"HSE06": 0.78, "r²SCAN+rVV10": 0.84, "rev-vdW-DF2": 0.73}, "S-rich, with P from black P": {"HSE06": 2.22, "r²SCAN+rVV10": 2.2, "rev-vdW-DF2": 2.05}}, "charge_with_the_Fermi_level_at_mid_gap": {"HSE06": "-1", "screened hybrid": "-1", "r²SCAN+rVV10": "-1", "rev-vdW-DF2": "-1"}, "charges_stable_within_the_gap": {"HSE06": [0, -1], "screened hybrid": [1, 0, -1]}, "charge_transition_levels": [{"transition": "(+1/0)", "caution": "Some of these results are doubtful; see the notes after them.", "from_the_vacuum_eV": {"HSE06": -6.5, "screened hybrid": -6.47}, "above_the_valence_band_eV": {"HSE06": -0.22, "screened hybrid": 0.11}, "below_the_conduction_band_eV": {"HSE06": 2.72, "screened hybrid": 2.91}, "notes_on_the_results": {"caution": ["The defect overlaps its images, so this value depends on the cell's size."]}}, {"transition": "(0/-1)", "from_the_vacuum_eV": {"HSE06": -5.67, "screened hybrid": -5.64, "r²SCAN+rVV10": -5.6, "rev-vdW-DF2": -5.57, "r²SCAN+rVV10 with spin–orbit coupling": -5.57}, "above_the_valence_band_eV": {"HSE06": 0.62, "screened hybrid": 0.93, "r²SCAN+rVV10": 0.5, "rev-vdW-DF2": 0.49, "r²SCAN+rVV10 with spin–orbit coupling": 0.46}, "below_the_conduction_band_eV": {"HSE06": 1.88, "screened hybrid": 2.08, "r²SCAN+rVV10": 1.52, "rev-vdW-DF2": 1.32, "r²SCAN+rVV10 with spin–orbit coupling": 1.46}}], "agreement_of_the_methods": "HSE06, r²SCAN+rVV10 and rev-vdW-DF2 agree on the sign of the formation energy from the elements, and span 0.17 eV, or 8% of the largest. HSE06, screened hybrid, r²SCAN+rVV10 and rev-vdW-DF2 agree on its charge at mid-gap. From the vacuum, the 2 functionals' (+1/0) levels span 0.03 eV, or 1% of HSE06's gap. From the vacuum, the 4 functionals' (0/-1) levels span 0.10 eV, or 4% of HSE06's gap.", "states": [{"charge": 1, "method": "HSE06", "net_spin_μB": 2, "structure": "One P lies 0.12 Å outwards from a site of S, with 3 Mo at 2.45 Å.", "largest_moments_μB": ["Mo 0.17", "Mo 0.16", "Mo 0.16", "P 0.15", "Mo 0.10", "Mo 0.10", "Mo 0.10"], "Bader_charges_e": ["P -0.32"], "one_electron_levels_in_the_gap_eV": {"HSE06": ["0.31 (×2): down, empty, 64% on Mo, 28% on S, 8% on P"]}, "charge_correction_eV": 0.73, "nearest_atoms": ["P 0.00 0.00 1.66", "Mo 0.00 -1.75 -0.05", "Mo -1.51 0.87 -0.05", "Mo 1.51 0.87 -0.05", "S -1.54 2.65 1.54", "S 1.53 -2.65 1.54", "S -3.06 0.00 1.54", "S -1.53 -2.66 1.54", "S 3.06 0.00 1.54", "S 1.53 2.65 1.54", "S 0.00 0.00 -1.64"], "next_states_found": [{"higher_by_eV": {"HSE06": 0.03}, "net_spin_μB": 0, "structure": "One P lies 0.10 Å outwards from a site of S, with 3 Mo at 2.43 (×2) and 2.45 Å."}]}, {"charge": 0, "method": "HSE06", "net_spin_μB": 1, "structure": "One P lies 0.09 Å outwards from a site of S, with 3 Mo at 2.41 and 2.45 (×2) Å.", "largest_moments_μB": ["Mo 0.18", "Mo 0.16", "P 0.11", "Mo 0.07", "Mo 0.06"], "Bader_charges_e": ["P -0.37"], "one_electron_levels_in_the_gap_eV": {"HSE06": ["0.45: down, empty, 60% on Mo, 29% on S, 12% on P"], "r²SCAN+rVV10 with spin–orbit coupling": ["0.13: empty"]}, "nearest_atoms": ["P 0.00 0.00 1.64", "Mo 1.52 0.87 -0.02", "Mo -0.05 -1.78 -0.05", "Mo -1.57 0.84 -0.04", "S 1.50 -2.66 1.54", "S -1.55 2.62 1.54", "S 1.52 2.65 1.56", "S 3.06 -0.01 1.56", "S -1.56 -2.67 1.55", "S -3.09 -0.02 1.55", "S -0.01 -0.01 -1.61"]}, {"charge": -1, "method": "HSE06", "net_spin_μB": 0, "structure": "One P lies 0.06 Å outwards from a site of S, with 3 Mo at 2.42 Å.", "Bader_charges_e": ["P -0.42"], "one_electron_levels_in_the_gap_eV": {"HSE06": [], "r²SCAN+rVV10 with spin–orbit coupling": ["0.02 (×2): filled"]}, "charge_correction_eV": 0.81, "nearest_atoms": ["P 0.00 0.00 1.61", "Mo 0.00 -1.78 -0.03", "Mo 1.54 0.89 -0.03", "Mo -1.54 0.89 -0.03", "S -1.53 2.66 1.55", "S 1.53 -2.66 1.55", "S 3.07 0.00 1.55", "S 1.53 2.66 1.55", "S -3.07 0.00 1.55", "S -1.53 -2.66 1.55", "S 0.00 0.00 -1.60"]}], "run_times": ["r²SCAN+rVV10 single point in our DFT code (48 atoms): 12 s on 4 vCPUs (AMD EPYC).", "r²SCAN+rVV10 rough relaxations of the search, up to eight in turn, in our DFT code, 14 runs (48 atoms): 25 to 886 s each on 4 vCPUs (AMD EPYC 9755).", "relaxations with a learned potential, and not DFT (48 atoms): 3 s on one shared H100.", "relaxations with the learned potential PET-MAD, and not DFT (48 atoms): 62 s on 16 vCPUs (Intel Xeon).", "r²SCAN+rVV10 single point in our DFT code, 4 runs (108 atoms): 25 to 91 s each on 16 vCPUs (AMD EPYC, Intel Xeon 6975P-C).", "r²SCAN+rVV10 relaxation in our DFT code, 8 runs (108 atoms): 62 to 162 s each on 16 vCPUs (AMD EPYC 9755, Intel Xeon 6975P-C, Intel Xeon Platinum 8488C).", "HSE06 single point in our DFT code (108 atoms): 11 s on one H200.", "HSE06 relaxation in our DFT code, 4 runs (108 atoms): 13 to 20 s each on one H100.", "HSE06 search for a lower electronic state in our DFT code, 4 runs (108 atoms): 33 to 93 s each on one H100.", "screened hybrid single point in our DFT code (108 atoms): 22 s on one H200.", "screened hybrid single point with a search for a lower electronic state in our DFT code, 3 runs (108 atoms): 31 to 81 s each on one H100.", "rev-vdW-DF2 single point in our DFT code (108 atoms): 20 s on 16 vCPUs (AMD EPYC).", "rev-vdW-DF2 relaxation with a search for a lower electronic state in our DFT code, 3 runs (108 atoms): 58 to 196 s each on 16 vCPUs (Intel Xeon 6975P-C).", "r²SCAN+rVV10 search for a lower electronic state in our DFT code, 2 runs (108 atoms): 265 to 392 s each on 16 vCPUs (AMD EPYC 9755, Intel Xeon 6975P-C).", "r²SCAN+rVV10 spin–orbit single point in our DFT code (108 atoms): 13 s on one H200.", "r²SCAN+rVV10 spin–orbit single point with a search for a lower electronic state in our DFT code, 2 runs (108 atoms): 15 to 30 s each on one H100."]}